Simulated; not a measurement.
{"formula": "CuMnFeS4", "space_group": "P4_122", "property": "surface energy and work function", "of": {"face": "(0 0 1)", "terminations": ["Cu, with S at 1.12 Å beneath it as cut", "S, with MnFeS2 at 0.11 Å beneath it as cut"]}, "method": {"name": "r²SCAN on a slab", "program": "dft", "known_error": "In our r²SCAN tests on four faces of Fe and Ni, work functions were 0.25 to 1.0 eV too low, and Fe's mean surface energy matched measurement; other magnets' are untested."}, "notes": ["The slab was started in the crystal's magnetic order, and no other was tried at the face.", "The surface stress is rough: in our test on one face of a metal, it went from 0.8 to 1.9 N/m with the mesh and the thickness.", "The moments are sizes, for each element's outermost atoms, however deep those lie. Each is within a sphere whose radius is about 0.4 of its atom's shortest bond, so a change in that bond at the face changes the value by that alone.", "The cut breaks 4.1 Cu–S (2.25 to 2.26 Å), 4.1 Fe–S (2.44 Å) and 4.1 Mn–S (2.35 Å) bonds per nm², for the two new faces together.", "The slab's two sides differ, so its energy and stress are their means, and any pair of numbers is in the order of the terminations.", "The slab is bare and stoichiometric. A learned potential (PET-OMat) chose its cut and starting positions, from which r²SCAN relaxed it, with its middle held. A reconstruction may have been missed, and no other thickness was tried.", "The remaining notes are on the crystal's structure and ground state.", "r²SCAN can give a metal moments that are too large, or that the real one lacks, and can choose the wrong order."], "caution": "Some of these results are doubtful; see the notes after them.", "values": {"mean_surface_energy_J_per_m2": 0.49, "work_function_eV": [5.71, 5.65], "mean_tensile_surface_stress_averaged_over_directions_N_per_m": 1.2, "outer_atoms_move_out_from_slab_middle_A": [{"Cu": -1.83}, {"S": 0.03}], "moment_within_spheres_of_topmost_atoms_μB": [{"Mn": 3.57, "Fe": 3.35}, {"Mn": 3.38, "Fe": 3.26}], "their_moment_within_spheres_in_the_crystal_μB": [{"Mn": 3.09, "Fe": 3.6}, {"Mn": 3.09, "Fe": 3.6}]}, "structure": {"cell": {"a": 6.967, "c": 9.844}, "sites": [["Cu", "4c", 0.2452, 0.2452, 0.375], ["Mn", "4a", 0, 0.2499, 0], ["Fe", "4b", 0.5, 0.2572, 0], ["S", "8d", 0.0147, 0.2461, 0.7613], ["S", "8d", 0.2445, 0.4854, 0.9978]], "relaxed_in": "r²SCAN", "starting_structure": "a calculated one from the Open Quantum Materials Database", "slab": {"atoms": 56, "thickness_A": 19.7, "surface_cell": {"a": 6.97, "b": 6.97, "gamma": 90.0}}}, "ground_state": {"method": "r²SCAN", "program": "dft", "energy_above_hull_meV_per_atom": 46, "magnetic_order": "antiferromagnetic", "kind_of_order_is_decided_in_this_method": false}, "notes_on_the_results": {"notes": ["Relaxing forms new Cu–S bonds of 2.39 Å in place of severed ones.", "It moves Cu atoms by up to 1.9 Å, so the values are of a face that has rearranged, and may no longer end as it was cut.", "The remaining notes are on the crystal's structure and ground state.", "The magnetic order is undecided, since the lowest states are too close to rank with confidence.", "The ground state's bands, in r²SCAN, touch or overlap only slightly, and that functional can close a real gap."]}, "run_times": {"this_property": ["The learned potential PET-OMat, first guess at the structure, which DFT may not use (28 atoms): 9 s on 4 vCPUs (Intel Xeon).", "The learned potential PET-OMat, screening and relaxations of candidate slabs, 4 runs: from 51 s (at most 96 atoms, 1 face) to 7.0 min (at most 132 atoms, 5 faces) on 16 vCPUs, summing to 11 min.", "r²SCAN relaxation in a fixed cell, 6 runs (spin-polarised, cell with vacuum): from 3.5 min (56 atoms, 24 k-points, 8 steps) to 13 min (56 atoms, 36 k-points, 9 steps) on 16 vCPUs, summing to 49 min.", "r²SCAN single point, 9 runs (spin-polarised): from 94 s (28 atoms, 448 k-points) to 15 min (84 atoms, 36 k-points, cell with vacuum) on 16 vCPUs, summing to 64 min.", "Together these used 33 vCPU-hours.", "These runs were for 6 cuts of its faces together."]}}